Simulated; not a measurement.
{"formula": "CrRh2Cu", "space_group": "P4/mmm", "property": "relaxed structure and formation energy", "method": {"name": "r²SCAN", "program": "dft", "known_error": "On magnetic metals in our tests, it missed measured formation enthalpies by 0.08 eV per atom and volumes by 2% on average. Its competing phases and elements may have used any of our builds. Put on one zero, their energies agreed within 0.13 meV per atom in nine of ten, but about one magnetic run in fifty ended in another state."}, "notes": ["A learned potential took the relaxation's first steps, and DFT finished it. No distortion of lower symmetry was looked for, except any that an order of spins or orbitals brings, so the crystal may be unstable against one.", "The hull is built from a list of measured and predicted phases of these elements, in the same method. Most of those were relaxed by a learned potential and then loosely by DFT, which in a few left the potential's cell as it was.", "In our tests the cohesive energies of 22 transition metals missed by 0.4 eV per atom on average, and a compound carries its elements' errors in proportion.", "The states at the Fermi level are averaged over about 0.1 eV.", "The formation energy is relative to antiferromagnetic bcc Cr, fcc Rh and fcc Cu.", "r²SCAN puts the magnetic metals Cr, Fe and Co too low in energy beside many of their compounds, so one that has been made can seem unstable, most of all where that element is among its competing phases. In our tests, the formation energies of CoSb, Co₂P, Zr₂Co, HfCo₂, FeGe, FeSi and Cr₃Si lay about 0.1 to 0.2 eV per atom above measured ones, but those of Pt's alloys with Cr or Fe (CrPt₃, FePt, FePt₃ and Fe₃Pt) lay about as far below.", "r²SCAN can give a metal moments that are too large, or that the real one lacks, and can choose the wrong order."], "structure": {"cell": {"a": 2.708, "c": 7.138}, "sites": [["Cr", "1a", 0, 0, 0], ["Rh", "2h", 0.5, 0.5, 0.2484], ["Cu", "1b", 0, 0, 0.5]], "relaxed_in": "r²SCAN", "before_relaxation": {"source": "a calculated one from the Alexandria database", "space_group": "P4/mmm", "cell": {"a": 2.721, "c": 7.1}, "sites": [["Cr", "1a", 0, 0, 0], ["Rh", "2h", 0.5, 0.5, 0.2391], ["Cu", "1b", 0, 0, 0.5]]}}, "values": {"formation_energy_eV_per_atom": -0.059, "energy_above_hull_meV_per_atom": 56, "cohesive_energy_eV_per_atom": 4.62, "band_gap_eV": 0.0, "states_at_fermi_level_per_eV_per_atom": 0.81, "unenhanced_sommerfeld_coefficient_mJ_per_K2_per_mol_of_atoms": 1.9, "density_g_per_cm3": 10.19, "volume_Å3_per_atom": 13.09, "magnetic_order": "antiferromagnetic", "kind_of_order_is_decided_in_this_method": true, "net_moment_μB_per_formula_unit": 0.0, "dimensions_of_bonding": 3, "is_polar": false, "nearest_neighbours_Å": {"Cr–Rh": 2.61, "Rh–Cu": 2.63}, "neighbours": {"Cr": "8 Rh at 2.61 Å and 4 Cr at 2.71 Å [cuboctahedron]", "Rh": "4 Cr at 2.61 Å, 4 Cu at 2.63 Å and 4 Rh at 2.71 Å [cuboctahedron]", "Cu": "8 Rh at 2.63 Å and 4 Cu at 2.71 Å [cuboctahedron]"}, "shortest_distances_of_other_pairs_Å": {"Cr–Cu": 3.57}, "lowest_mixture_of_other_formulas": [{"formula": "CrRh3", "space_group": "Pm-3m", "share_of_atoms": 0.5, "formation_energy_eV_per_atom": -0.155, "structure_is_from": "the Materials Project"}, {"formula": "CrRh", "space_group": "P4/mmm", "share_of_atoms": 0.25, "formation_energy_eV_per_atom": -0.15, "structure_is_by_analogy": true}, {"formula": "Cu", "share_of_atoms": 0.25}], "energy_above_that_mixture_meV_per_atom": 56}, "notes_on_the_results": {"notes": ["Another structure of this formula, one built by analogy with a form of VRh₂Cu, in space group Fm-3m, lies 26 meV per atom above the crystal."]}, "run_times": {"relaxation_and_ground_state": ["The learned potential PET-OMat, first guess at the structure, which DFT may not use (4 atoms): 7 s on 4 vCPUs (AMD EPYC).", "r²SCAN single point, 23 runs: from 5 s (4 atoms, 196 k-points, spin-polarised) to 37 s (16 atoms, 200 k-points, spin-polarised, light settings) on 4 vCPUs (AMD EPYC), summing to 4.7 min.", "r²SCAN single point, 4 runs (spin-polarised): from 17 s (16 atoms, 192 k-points, light settings) to 60 s (16 atoms, 1,152 k-points) on 16 vCPUs (AMD EPYC), summing to 1.9 min.", "r²SCAN relaxation (4 atoms, 726 k-points, spin-polarised, 7 steps): 25 s on 4 vCPUs (AMD EPYC).", "r²SCAN relaxation, 4 runs (spin-polarised): from 10 s (8 atoms, 384 k-points, 6 steps) to 27 s (16 atoms, 200 k-points, 6 steps) on 16 vCPUs (AMD EPYC), summing to 70 s.", "r²SCAN single point with band energies (16 atoms, 1,152 k-points, bands at 119 k-points, spin-polarised): 55 s on 16 vCPUs (AMD EPYC).", "Together these used 84 vCPU-minutes."]}}